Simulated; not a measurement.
{"formula": "NdMnO3", "space_group": "Pnma", "property": "lattice thermal conductivity", "of": {"temperature_K": 300}, "method": {"name": "the phonons' Boltzmann equation with three-phonon, four-phonon and isotope scattering but none by spins, and wave-like tunnelling between branches, on forces from r²SCAN+U", "program": "Our DFT code, phono3py 4.13 and FourPhonon 1.3, with our own scripts for the force constants", "known_error": "In our test of r²SCAN near 300 K on 44 crystals that are bonded in three dimensions, it lay typically 13% above single crystals' measured values and 50% above polycrystals', and one in ten was off by a factor of 2. None of those was a metal or a magnet, or held hydrogen."}, "notes": ["The conductivity is a mean over directions, for the perfect lattice as it is at 0 K, whether or not that survives to this temperature.", "The force constants were fitted to the forces in 70 randomly displaced supercells, without the long-range forces of Born charges, for which the crystal's gap in r²SCAN+U is too narrow.", "The forces are those of the ferromagnetic state that was calculated, at 0 K. Heat that the spins carry is left out, and so is their scattering of phonons. That scattering would lower the lattice's part, above all where the spins are disordered. In our test at 300 K, MnF₂, MnO and MnTe, and NiO and Fe₂O₃ with a U, came out at 0.7 to 1.4 times their measured conductivities, but Cr₂O₃ at 3.4 times.", "The strongest bonds set the cubic forces' share, which says little of a loosely held atom.", "The carriers' medians are weighted by the heat that each mode carries, and that of the free path needn't be the product of the other two. These medians follow whichever modes still carry the heat, so more scattering can raise them.", "Branches are counted from the lowest at each wavevector.", "The phonons' mesh has 315 wavevectors, and a listed mode's share of the heat is that of all its equivalent wavevectors together. The modes nearest Γ also stand for the longer waves that the mesh misses, so their shares, and those of the lowest frequencies, depend on the mesh.", "Tunnelling between branches is in the conductivity, and is left out of the shares of the heat and of the medians.", "The 4f levels of Nd, which scatter phonons and hold heat in a real crystal, are left out.", "The heat capacity and the diffusivity too are the vibrations' alone.", "Wavevectors q are in the reciprocal axes of the conventional cell.", "Our tests of these vibrations against measurement had no crystal with a partly filled 4f shell in the core.", "The remaining notes are on the crystal's structure and ground state.", "Nd is calculated as trivalent, with its 4f electrons held in the core, so their moment and levels are left out. Its PAW file is pslibrary's, regenerated with an added f projector that was set by agreement with VASP.", "In our tests on oxides, the gap in r²SCAN with a U missed measured ones by 0.5 eV on average, and was about as often too wide as too narrow.", "r²SCAN+U can choose the wrong magnetic order, or give one to a crystal that really has none."], "values": {"conductivity_W_per_m_K": 6.6, "conductivity_by_axis_W_per_m_K": {"a": 5.4, "b": 8.0, "c": 6.2}, "isotopically_pure_conductivity_W_per_m_K": 6.6, "conductivity_in_100_nm_grains_W_per_m_K": 4.4, "conductivity_by_axis_within_one_100_nm_grain_W_per_m_K": {"a": 3.6, "b": 5.5, "c": 4.1}, "frequency_below_which_heat_is_carried_in_100_nm_grains_cm-1": {"50%": 81, "90%": 384}, "percent_of_heat_by_the_lowest_three_branches_in_100_nm_grains": 60, "lattice_thermal_diffusivity_mm2_per_s": 2.4, "isochoric_heat_capacity_MJ_per_m3_K": 2.76, "heat_carriers": {"median_free_path_nm": 43, "median_speed_km_per_s": 3.0, "median_lifetime_ps": 13, "percent_of_heat_capacity_that_carries_half_the_heat": 0.67}, "frequency_below_which_heat_is_carried_cm-1": {"50%": 66, "90%": 289}, "percent_of_heat_by_frequency_cm-1": {"0 to 50": 35, "50 to 100": 42, "100 to 150": 8, "150 to 200": 2, "200 to 250": 2, "250 to 300": 2, "300 to 350": 2, "350 to 400": 2, "400 to 450": 2, "over 450": 4}, "percent_of_heat_by_branch": {"1": 20, "2": 29, "3": 24, "4": 3, "5": 2, "6": 1, "7 to 60": 21}, "modes_that_carry_the_most_heat": [{"branch": 3, "at": "q = (0, 0, 1/9)", "equivalent_wavevectors": 2, "frequency_cm-1": 41, "speed_km_per_s": 5.8, "lifetime_ps": 49, "percent_of_heat": 4.3}, {"branch": 2, "at": "q = (1/7, 0, 0)", "equivalent_wavevectors": 2, "frequency_cm-1": 30, "speed_km_per_s": 3.6, "lifetime_ps": 86, "percent_of_heat": 3.9}, {"branch": 2, "at": "q = (0, 1/5, 0)", "equivalent_wavevectors": 2, "frequency_cm-1": 33, "speed_km_per_s": 3.6, "lifetime_ps": 65, "percent_of_heat": 3.2}, {"branch": 3, "at": "q = (1/7, 1/5, 1/9)", "equivalent_wavevectors": 8, "frequency_cm-1": 83, "speed_km_per_s": 5.2, "lifetime_ps": 11, "percent_of_heat": 2.9}, {"branch": 3, "at": "q = (1/7, 1/5, 0)", "equivalent_wavevectors": 4, "frequency_cm-1": 74, "speed_km_per_s": 5.5, "lifetime_ps": 16, "percent_of_heat": 2.9}, {"branch": 3, "at": "q = (0, 1/5, 1/9)", "equivalent_wavevectors": 4, "frequency_cm-1": 71, "speed_km_per_s": 5.8, "lifetime_ps": 14, "percent_of_heat": 2.8}, {"branch": 2, "at": "q = (1/7, 1/5, 1/9)", "equivalent_wavevectors": 8, "frequency_cm-1": 45, "speed_km_per_s": 3.0, "lifetime_ps": 27, "percent_of_heat": 2.5}, {"branch": 2, "at": "q = (1/7, 0, 1/9)", "equivalent_wavevectors": 4, "frequency_cm-1": 39, "speed_km_per_s": 3.5, "lifetime_ps": 35, "percent_of_heat": 2.4}], "heat_capacity_weighted_anharmonic_linewidth_percent_of_frequency": 1.9, "cubic_forces_at_classical_thermal_displacements_percent_of_harmonic": 15, "four_phonon_percent_of_heat_carrying_phonons_scattering": 4, "tunnelling_percent_of_conductivity": 7}, "structure": {"cell": {"a": 5.852, "b": 7.595, "c": 5.435}, "sites": [["Nd", "4c", 0.0709, 0.25, 0.4853], ["Mn", "4a", 0, 0, 0], ["O", "4c", 0.4769, 0.25, 0.5907], ["O", "8d", 0.1838, 0.5456, 0.7145]], "relaxed_in": "r²SCAN+U (U = 1.7 eV on Mn)", "starting_structure": "a calculated one from the Materials Project"}, "ground_state": {"method": "r²SCAN+U", "program": "our DFT code", "energy_above_hull_meV_per_atom": 0, "magnetic_order_without_4f_moments": "ferromagnetic"}, "notes_on_the_results": {"notes": ["The conductivity would be 4% higher without four-phonon scattering, and unchanged in the relaxation-time approximation.", "Our own correction for the longest sound waves, which phono3py's mesh samples poorly, gives 16% of the conductivity.", "The grains' walls are taken to scatter every phonon. The conductivity in grains includes 0.45 W/(m K) of tunnelling, which was calculated again with the walls' scattering added to the modes' widths. The values by axis within one grain include tunnelling.", "Tunnelling isn't calculated again for the mean values without four-phonon scattering and with one isotope of each element, but is held at 0.45 W/(m K).", "By the fitted force constants, the lowest optical mode at Γ is 93 cm⁻¹, moving the atoms mostly along b, with 86% of its kinetic energy on Nd and 11% on Mn; and the lowest mode of the waves that double the cell, at q = (1/2, 0, 1/2), is 69 cm⁻¹, with 80% of its kinetic energy on Nd, 10% on Mn and 10% on O. A mode can be low because its atoms are heavy, so these shares needn't show which atom is held most loosely.", "A separate calculation of its harmonic spectrum, by frozen waves, found no imaginary mode at its own wavevectors.", "The remaining notes are on the crystal's structure and ground state.", "The crystal's relaxation began in space group P2_1/c with 20 atoms in the primitive cell, and ended within 0.03 Å of the higher symmetry of space group Pnma.", "The gap depends on the magnetic order: on the k-points of the final runs in r²SCAN+U, an order with opposed spins at +5.6 meV per Mn has a gap about 1.1 eV wider than the given order's."]}, "run_times": {"this_property": ["Drawing of randomly displaced supercells: 2 s on 4 vCPUs (Intel Xeon).", "Our DFT code, r²SCAN+U single point, 74 runs (spin-polarised): from 40 s (60 atoms, 3×3×3 k-mesh) to 10 min (100 atoms, 48 k-points) on 16 vCPUs, summing to 3.3 h.", "phono3py and FourPhonon, phonon Boltzmann transport with three-phonon scattering and randomly sampled four-phonon processes, after a fit of force constants to given forces (20 atoms, 315 three-phonon q-points): 4.8 min on 16 vCPUs (AMD EPYC).", "Together these used 53 vCPU-hours."]}}